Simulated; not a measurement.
{"series": "Capture at the (+1/0) level of Cu_Zn in wurtzite ZnO, alone and with a neighbouring defect", "what_changes": "the neighbour", "about": "These values are gathered from the members' own records, and the series may have further members that aren't given here. A pair of members is compared in the methods that have both. The methods disagree on it if two put it in opposite orders, each by more than any stated margin, and it's otherwise too close to tell if one is within that margin. Signs are counted likewise. A percentage is null where the mean size is within the margin. Agreement between methods doesn't show that they're right.", "quantities": [{"quantity": "the level above the valence band, in eV", "methods_and_checks": ["DFT, in supercells of 120 to 224 sites, with the screened hybrid HSE06, r²SCAN with 1/ε∞ of exact exchange (DD-r²SCAN), the middle-range hybrid HISS and plain r²SCAN. Each has its own band edges and its own curves, along the line between the two charges' minima. A small v is a vacancy. HSE06's levels passed their lab check, missing 55 measured ones, mostly in Si, Ge and GaN, by 0.13 eV on average (10% of the gap), while HISS's and r²SCAN's failed it. HSE06's differences within a host missed by 0.14 eV, nearly their own mean size, its only three in oxides were about 0.4 eV too shallow, and no gate oxide or silicon nitride was checked."], "members": [{"member": "Cu_Zn", "note": "Its own record has further notes.", "HSE06": 0.18, "DD-r²SCAN": 0.55, "HISS": 0.26, "r²SCAN": 0.04}, {"member": "Cu_Zn–v_O", "note": "0 is never the stable charge. Its own record has further notes.", "HSE06": 2.09, "DD-r²SCAN": 2.54, "HISS": 2.95}, {"member": "Cu_Zn–v_Zn", "note": "Its own record has further notes. It's outside the gap in r²SCAN.", "HSE06": 0.39, "DD-r²SCAN": 0.9}, {"member": "Cu_Zn–H_i", "HSE06": 1.73, "DD-r²SCAN": 2.31, "r²SCAN": 0.79}, {"member": "Cu_Zn–N_O", "note": "+1 is never the stable charge.", "HSE06": 0.59, "DD-r²SCAN": 1.04, "r²SCAN": 0.18}, {"member": "Cu_Zn–F_O", "HSE06": 2.15, "DD-r²SCAN": 2.73, "r²SCAN": 1.12}, {"member": "Cu_Zn–Mg_Zn", "note": "Its own record has further notes.", "HSE06": 0.18, "DD-r²SCAN": 0.55, "HISS": 0.26, "r²SCAN": 0.02}, {"member": "Al_Zn–Cu_Zn", "note": "Its own record has further notes.", "HSE06": 2.32, "DD-r²SCAN": 2.93, "HISS": 2.78}, {"member": "Cu_Zn–S_O", "HSE06": 0.49, "DD-r²SCAN": 0.89, "HISS": 0.73}, {"member": "Cu_Zn–Ga_Zn", "note": "Its own record has further notes.", "HSE06": 2.34, "DD-r²SCAN": 2.94, "HISS": 2.81, "r²SCAN": 1.23}, {"member": "Cu_Zn–In_Zn", "note": "Its own record has further notes.", "HSE06": 2.31, "DD-r²SCAN": 2.94, "HISS": 2.81}]}, {"quantity": "the mean of the two charges' relaxation energies, in eV"}, {"quantity": "the classical barrier to capturing an electron, in eV, where the level is in the gap and the curves give one under 2.5"}, {"quantity": "the classical barrier to capturing a hole, in eV, where the level is in the gap and the curves give one under 2.5", "methods_and_checks": ["DFT, in supercells of 120 to 224 sites, with the screened hybrid HSE06, r²SCAN with 1/ε∞ of exact exchange (DD-r²SCAN), the middle-range hybrid HISS and plain r²SCAN. Each has its own band edges and its own curves, along the line between the two charges' minima. A small v is a vacancy. These missed their lab check: half of 16 in HSE06 were 0.12 to 2.3 eV where the measured activation energy is under 0.09, so a high one doesn't show that the real capture is slow."], "members": [{"member": "Cu_Zn", "note": "Its own record has further notes. DD-r²SCAN's and r²SCAN's rest on an extended curve.", "HSE06": 0.09, "DD-r²SCAN": 0.01, "HISS": 0.09, "r²SCAN": 0.07}, {"member": "Cu_Zn–v_O", "note": "0 is never the stable charge. Its own record has further notes.", "HSE06": 0.01, "DD-r²SCAN": 0.0, "HISS": 0.0}, {"member": "Cu_Zn–v_Zn", "note": "Its own record has further notes. DD-r²SCAN's rests on an extended curve.", "HSE06": 0.02, "DD-r²SCAN": 0.0}, {"member": "Cu_Zn–H_i", "r²SCAN": 0.0}, {"member": "Cu_Zn–N_O", "note": "+1 is never the stable charge. DD-r²SCAN's rests on an extended curve.", "HSE06": 0.0, "DD-r²SCAN": 0.07, "r²SCAN": 0.02}, {"member": "Cu_Zn–F_O", "note": "r²SCAN's rests on an extended curve.", "r²SCAN": 0.04}, {"member": "Cu_Zn–Mg_Zn", "note": "Its own record has further notes. DD-r²SCAN's and r²SCAN's rest on an extended curve.", "HSE06": 0.09, "DD-r²SCAN": 0.01, "r²SCAN": 0.08}, {"member": "Al_Zn–Cu_Zn", "note": "Its own record has further notes. HSE06's, DD-r²SCAN's and HISS's rest on an extended curve."}, {"member": "Cu_Zn–S_O", "note": "DD-r²SCAN's and r²SCAN's rest on an extended curve.", "HSE06": 0.01, "DD-r²SCAN": 0.03, "HISS": 0.0, "r²SCAN": 0.05}, {"member": "Cu_Zn–Ga_Zn", "note": "Its own record has further notes. HSE06's and HISS's rest on an extended curve.", "DD-r²SCAN": 1.07}, {"member": "Cu_Zn–In_Zn", "note": "Its own record has further notes. DD-r²SCAN's and r²SCAN's rest on an extended curve.", "r²SCAN": 0.09}]}]}